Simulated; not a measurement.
{"formula": "Sc3AuZn", "space_group": "Cmcm", "property": "Mössbauer parameters", "of": {"nucleus": "197Au"}, "method": {"name": "r²SCAN", "program": "dft", "known_error": "Those of linear gold(I) were 11 to 38% too small, and those of square-planar gold(III) up to 1.9 mm/s off, most of all where the measured one is near zero. These runs use the DFT code's usual PAW data, as the ground state did."}, "notes": ["The hyperfine field rests on the calculated magnetic order, leaves out its orbital and dipolar parts, which can be as large, and isn't given as a value. It has hardly been tested at this nucleus, and may be several times off.", "Spin–orbit coupling is left out, which can move the gradients at and beside Au. In our tests it moved some heavy elements' by next to nothing, and Bi's in Bi₂Se₃ by over half.", "The gradients are those of the magnetic state, whose order, uneven filling of the orbitals or slight distortion can give a site a gradient or an asymmetry that the structure's symmetry forbids.", "The line was fitted to shifts from −1.47 to +2.45 mm/s, so one outside that range may be further off.", "The remaining notes are on the crystal's structure and ground state.", "r²SCAN can give a metal moments that are too large, or that the real one lacks, and can choose the wrong order."], "values": {"sites": {"Au": {"isomer_shift_mm_per_s": null, "quadrupole_splitting_mm_per_s": -0.06, "contact_hyperfine_field_T": null}}}, "structure": {"cell": {"a": 4.766, "b": 17.737, "c": 4.762}, "sites": [["Sc", "4c", 0, 0.0614, 0.25], ["Sc", "4c", 0, 0.2498, 0.25], ["Sc", "4c", 0, 0.4376, 0.25], ["Au", "4c", 0, 0.6556, 0.25], ["Zn", "4c", 0, 0.8486, 0.25]], "relaxed_in": "r²SCAN", "starting_structure": "a calculated one from the Alexandria database"}, "ground_state": {"method": "r²SCAN", "program": "dft", "energy_above_hull_meV_per_atom": 85, "magnetic_order": "antiferromagnetic"}, "notes_on_the_results": {"notes": ["The parameters are for atoms at rest. Velocities are for the γ ray of 77.3 keV. The splitting has the sign of eQVzz, for the ground level's tabulated quadrupole moment Q of +547 mb (Stone, IAEA, INDC(NDS)-0833, 2021).", "At Au the isomer shift comes out as +5.74 mm/s.", "At Au, a coarser mesh of k-points changes the quadrupole splitting by 0.02 mm/s.", "So its gradient, in 10²¹ V/m², isn't given as a value: Vzz = −0.56 along b and η = 0.26.", "At Au the calculation gives a contact hyperfine field of size 4.6 T.", "By Löwdin's projections in the DFT code, Au's d orbitals hold 9.57 electrons, and dxy + dx²−y² − (dxz + dyz)/2 − dz² is 0.00, with z along the axis of Vzz. These counts move charge from anions to cations, so they compare only between sites with like neighbours, and to about 0.03 electron. A positive imbalance makes Vzz more positive, but uneven p orbitals, which aren't counted, often outweigh it.", "The isomer shift is against a source in Pt, from the density at the nucleus by a straight line that is fitted to the measured shifts of 12 sites. It misses those by nearly a fifth of their range, so the shift isn't given as a value."]}, "run_times": {"this_property": ["r²SCAN single point with electric field gradients (20 atoms, 462 k-points, spin-polarised): 3.0 min on 16 vCPUs (Intel Xeon).", "r²SCAN single point with electric field gradients on a coarser k-mesh as a check (20 atoms, 224 k-points, spin-polarised): 68 s on 16 vCPUs (Intel Xeon).", "r²SCAN single point (20 atoms, 224 k-points, spin-polarised): 90 s on 16 vCPUs (AMD EPYC).", "Together these used 89 vCPU-minutes."]}}